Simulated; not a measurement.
{"formula": "LuCr4Al8", "space_group": "I4/mmm", "property": "surface energy and work function", "of": {"face": "(1 0 1)", "terminations": ["half a plane of Al, with Al at 0.32 Å and Cr2Al2 at 1.00 Å beneath it as cut", "half a plane of Al, with LuCr2Al2 at 1.24 Å beneath it as cut"]}, "method": {"name": "r²SCAN on a slab", "program": "dft", "known_error": "In our r²SCAN tests on four faces of Fe and Ni, work functions were 0.25 to 1.0 eV too low, and Fe's mean surface energy matched measurement; other magnets' are untested."}, "notes": ["The slab was started in the crystal's magnetic order, and no other was tried at the face.", "The surface stress is rough: in our test on one face of a metal, it went from 0.8 to 1.9 N/m with the mesh and the thickness.", "The moments are sizes, for each element's outermost atoms, however deep those lie. Each is within a sphere whose radius is about 0.4 of its atom's shortest bond, so a change in that bond at the face changes the value by that alone.", "The cut leaves half of one plane on each side, and a face that ends in a whole plane can have very different values.", "The cut breaks 21.6 Al–Al (2.81 to 3.23 Å), 17.3 Cr–Al (2.60 to 2.73 Å), 10.8 Lu–Al (3.11 to 3.27 Å), 4.3 Cr–Cr (2.59 Å) and 4.3 Lu–Cr (3.42 Å) bonds per nm², for the two new faces together.", "The slab's two sides differ, so its energy and stress are their means, and any pair of numbers is in the order of the terminations.", "The slab is bare and stoichiometric. A learned potential (PET-OMat) chose its cut and starting positions, from which r²SCAN relaxed it, with its middle held. A reconstruction may have been missed, and no other thickness was tried.", "The remaining notes are on the crystal's structure and ground state.", "r²SCAN puts the magnetic metals Cr, Fe and Co too low in energy beside many of their compounds, so one that has been made can seem unstable, most of all where that element is among its competing phases.", "r²SCAN can give a metal moments that are too large, or that the real one lacks, and can choose the wrong order."], "structure": {"cell": {"a": 8.958, "c": 5.175}, "sites": [["Lu", "2a", 0, 0, 0], ["Cr", "8f", 0.25, 0.25, 0.25], ["Al", "8i", 0.3475, 0, 0], ["Al", "8j", 0.2759, 0.5, 0]], "relaxed_in": "r²SCAN", "starting_structure": "a calculated one from the Materials Project", "slab": {"atoms": 78, "thickness_A": 13.4, "surface_cell": {"a": 8.96, "b": 10.35, "gamma": 90.0}}}, "values": {"mean_surface_energy_J_per_m2": 1.66, "work_function_eV": [4.36, 4.07], "mean_tensile_surface_stress_averaged_over_directions_N_per_m": 0.1, "outer_atoms_move_out_from_slab_middle_A": [{"Al": -0.16}, {"Al": -0.08}], "moment_within_spheres_of_topmost_atoms_μB": [{"Cr": 3.17}, {"Cr": 3.46}], "their_moment_within_spheres_in_the_crystal_μB": [{"Cr": 2.84}, {"Cr": 2.84}]}, "ground_state": {"method": "r²SCAN", "program": "dft", "energy_above_hull_meV_per_atom": 8, "magnetic_order": "antiferromagnetic"}, "notes_on_the_results": {"notes": ["Another cut of this face gives 1.66 J/m², as the mean of its two sides."]}, "run_times": {"this_property": ["The learned potential PET-OMat, first guess at the structure, which DFT may not use (26 atoms): 9 s on 4 vCPUs (AMD EPYC).", "The learned potential PET-OMat, screening and relaxations of candidate slabs, 4 runs: from 40 s (at most 96 atoms, 1 face) to 3.9 min (at most 173 atoms, 6 faces) on 16 vCPUs, summing to 8.2 min.", "r²SCAN relaxation in a fixed cell, 5 runs (spin-polarised, cell with vacuum): from 67 s (52 atoms, 21 k-points, 6 steps) to 4.8 min (78 atoms, 20 k-points, 5 steps) on 16 vCPUs (AMD EPYC), summing to 13 min.", "r²SCAN single point, 8 runs (spin-polarised): from 61 s (26 atoms, 616 k-points) to 5.2 min (78 atoms, 42 k-points, cell with vacuum) on 16 vCPUs (AMD EPYC), summing to 20 min.", "Together these used 11 vCPU-hours.", "These runs were for 5 cuts of its faces together."]}}